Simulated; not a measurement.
{"formula": "Ba2NdAlO5", "space_group": "P2_1", "property": "Bader charges", "method": {"name": "r²SCAN, with Bader's analysis of the density", "program": "our DFT code", "known_error": "In our tests on ten compounds of lanthanides with 4f in the core, our DFT code's charge on the lanthanide was 0.03 to 0.08 e higher than VASP's, and no other element's differed by more."}, "notes": ["Sites are numbered by element in the order of the structure's list, and are given only where an element's atoms differ by 0.05 e or more.", "A Bader charge is not an oxidation state: in a salt it's usually smaller, and in an alloy it also counts how the atoms share the space.", "Our own script averages the atoms' charges, and gives any maximum of the density on a bond between two like atoms of a non-metal or metalloid to those atoms.", "The remaining notes are on the crystal's structure and ground state.", "Nd is calculated as trivalent, with its 4f electrons held in the core, so their moment and levels are left out. Its PAW file is pslibrary's, regenerated with an added f projector that was set by agreement with VASP.", "The gap in r²SCAN is usually too narrow, but the 4f levels that are left out, above all Pr's and Tb's, can really lie inside a wide gap, and make the real one narrower still."], "structure": {"cell": {"a": 7.371, "b": 6.145, "c": 7.567, "beta": 118.19}, "sites": [["Ba", "2a", 0.1379, 0, 0.3967], ["Ba", "2a", 0.2984, 0.5027, 0.1448], ["Nd", "2a", 0.4048, 0.4981, 0.6703], ["Al", "2a", 0.17, 0.9837, 0.8349], ["O", "2a", 0.0904, 0.5221, 0.3501], ["O", "2a", 0.2193, 0.016, 0.0862], ["O", "2a", 0.2305, 0.7143, 0.7981], ["O", "2a", 0.3156, 0.1716, 0.7759], ["O", "2a", 0.4988, 0.7655, 0.5144]], "relaxed_in": "r²SCAN", "starting_structure": "a calculated one from the Materials Project"}, "values": {"mean_charges_e": {"Ba": 1.55, "Nd": 2.16, "Al": 2.54, "O": -1.56}, "charges_of_unlike_sites_e": {"O1": -1.58, "O2": -1.6, "O3": -1.59, "O4": -1.59, "O5": -1.43}, "mean_basin_volumes_Å3": {"Ba": 24.3, "Nd": 16.6, "Al": 3.6, "O": 16.4}}, "ground_state": {"method": "r²SCAN", "program": "our DFT code", "energy_above_hull_meV_per_atom": 14, "magnetic_order_without_4f_moments": "none"}, "run_times": {"this_property": ["Our DFT code, r²SCAN single point with Bader charges (18 atoms, 120 k-points): 20 s on 16 vCPUs (AMD EPYC)."]}}